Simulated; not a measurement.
{"formula": "Cs2(O2)(OH)", "space_group": "Fmmm", "property": "Bader charges", "method": {"name": "r²SCAN, with Bader's analysis of the density", "program": "our DFT code", "known_error": "In our tests on over 100 crystals, our DFT code's and VASP's mean charges of an element differed by 0.01 e in the median, and by about 0.3 e at most, in perchlorates, where our DFT code's match a calculation with all the electrons."}, "notes": ["Sites are numbered by element in the order of the structure's list, and are given only where an element's atoms differ by 0.05 e or more.", "A Bader charge is not an oxidation state: in a salt it's usually smaller, and in an alloy it also counts how the atoms share the space.", "Our own script averages the atoms' charges, and gives any maximum of the density on a bond between two like atoms of a non-metal or metalloid to those atoms.", "The remaining notes are on the crystal's structure and ground state.", "Where the moments lie on non-metals, the gap in r²SCAN can be far narrower than a hybrid functional's.", "r²SCAN can choose the wrong magnetic order, or give one to a crystal that really has none."], "caution": "The crystal's structure or ground state is in some doubt; see the notes after the results.", "values": {"mean_charges_e": {"Cs": 0.86, "O": -0.73, "H": 0.47}, "charges_of_unlike_sites_e": {"O1": -1.31, "O2": -0.45}, "mean_basin_volumes_Å3": {"Cs": 33.8, "O": 17.1, "H": 4.3}}, "structure": {"cell": {"a": 8.181, "b": 9.555, "c": 12.617}, "sites": [["Cs", "8f", 0.25, 0.25, 0.25], ["Cs", "8g", 0.2168, 0, 0], ["O", "8i", 0, 0, 0.1969], ["O", "16m", 0, 0.2006, 0.447], ["H", "8i", 0, 0, 0.2733]], "relaxed_in": "r²SCAN", "starting_structure": "a calculated one from the Alexandria database"}, "ground_state": {"method": "r²SCAN", "program": "our DFT code", "energy_above_hull_meV_per_atom": 33, "magnetic_order": "antiferromagnetic"}, "notes_on_the_results": {"notes": ["The remaining notes are on the crystal's structure and ground state.", "The crystal's relaxation moved far from the starting structure."]}, "run_times": {"this_property": ["Our DFT code, r²SCAN single point with Bader charges (12 atoms, 189 k-points, spin-polarised): 19 s on 16 vCPUs (Intel Xeon)."]}}